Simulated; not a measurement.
{"formula": "Na5VO4F2", "space_group": "Amm2", "property": "spin–orbit splittings at the band edges", "method": {"name": "r²SCAN with spin–orbit coupling", "program": "dft", "known_error": "In our tests on 11 semiconductors with no atom heavier than tellurium, r²SCAN's split-off energies were typically 5% under the measured ones (in Carrier and Wei, arXiv:cond-mat/0403409), while its gaps are usually too narrow, and its spin splittings have had only one test against measurement (Sakano et al., arXiv:1205.3005)."}, "notes": ["The bands, and so the gap, were made self-consistent with spin–orbit coupling, with no atom moved.", "Coordinates of k are in the reciprocal axes of the conventional cell.", "The remaining notes are on the crystal's structure and ground state.", "In a chromate or an alkali metal's vanadate, the gap in r²SCAN can be too wide, as four were by 15 to 23% in our tests."], "values": {"r²SCAN_gap_without_the_coupling_eV": 4.34, "r²SCAN_gap_with_the_coupling_eV": 4.34, "valence_top_at": "zone-boundary point k = (0.5, 1, 0)", "conduction_bottom_at": "zone-boundary point k = (0.5, 1, 0)", "valence_spin_splitting_meV": 0, "valence_spin_splitting_coefficient_α_eV_Å": "under 0.05", "conduction_spin_splitting_meV": 0, "conduction_spin_splitting_coefficient_α_eV_Å": "under 0.05"}, "structure": {"cell": {"a": 6.581, "b": 9.072, "c": 5.454}, "sites": [["Na", "2a", 0, 0, 0], ["Na", "8f", 0.2538, 0.1882, 0.498], ["V", "2b", 0.5, 0, 0.0177], ["O", "4c", 0.2904, 0, 0.2047], ["O", "4e", 0.5, 0.1528, 0.8313], ["F", "4d", 0, 0.1963, 0.7677]], "relaxed_in": "r²SCAN", "starting_structure": "a calculated one from the Alexandria database"}, "ground_state": {"method": "r²SCAN", "program": "dft", "energy_above_hull_meV_per_atom": 25, "magnetic_order": "none"}, "notes_on_the_results": {"notes": ["Without the coupling, neither edge is a threefold level that lies clear of the other bands, so no split-off energy is given.", "Spins at the valence edge: the band's two branches lie within 1 meV of each other. Near the zone-boundary point k = (0.5, 1, 0) they have no splitting that is linear in k, or one with a coefficient under 0.05 eV Å.", "Spins at the conduction edge: the band's two branches lie within 1 meV of each other. Near the zone-boundary point k = (0.5, 1, 0) they have no splitting that is linear in k, or one with a coefficient under 0.05 eV Å. The fit gives about 0.005, which is too small to be resolved here."]}, "run_times": {"this_property": ["r²SCAN+SOC single point with band energies (12 atoms, 60 k-points, with a search for the band edges over many further k-points): 50 s on 16 vCPUs (Intel Xeon)."]}}